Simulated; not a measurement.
{"formula": "ScFePd4Ga2", "space_group": "P4/mmm", "property": "altermagnetism and spin splitting", "method": {"name": "r²SCAN", "program": "dft", "known_error": "Its classing of a given order agreed with a second analysis for all 137 antiferromagnets in our tests, so it is as sure as the calculated order and structure."}, "notes": ["The remaining notes are on the crystal's structure and ground state.", "r²SCAN puts the magnetic metals Cr, Fe and Co too low in energy beside many of their compounds, so one that has been made can seem unstable, most of all where that element is among its competing phases.", "r²SCAN can give a metal moments that are too large, or that the real one lacks, and can choose the wrong order."], "structure": {"cell": {"a": 4.35, "c": 6.342}, "sites": [["Sc", "1a", 0, 0, 0], ["Fe", "1d", 0.5, 0.5, 0.5], ["Pd", "4i", 0, 0.5, 0.2632], ["Ga", "1b", 0, 0, 0.5], ["Ga", "1c", 0.5, 0.5, 0]], "relaxed_in": "r²SCAN", "starting_structure": "a calculated one from the Open Quantum Materials Database"}, "values": {"is_altermagnet": false, "largest_spin_moment_within_a_sphere_μB": 3.27}, "ground_state": {"method": "r²SCAN", "program": "dft", "energy_above_hull_meV_per_atom": 74, "magnetic_order": "antiferromagnetic"}, "notes_on_the_results": {"notes": ["In the calculated order, spins are parallel out to 6.15 Å, and opposed in all of the Fe–Fe pairs at 6.34 Å and in all at 7.69 Å. The real crystal's pattern can be another.", "It isn't an altermagnet, since a translation takes one spin's atoms to the other's, which makes the two spins' bands the same at every k-point. None of the orders that were searched is one."]}}